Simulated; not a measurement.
{"formula": "K3ScSb2", "space_group": "Ibam", "property": "effective masses", "method": {"name": "r²SCAN+rVV10 without spin–orbit coupling or phonons, as the bare bands' conductivity masses, averaged over each edge's carriers at 300 K", "program": "The DFT code and BoltzTraP2 26.3.1", "known_error": "In our tests against HSE06 with spin–orbit coupling, r²SCAN's mean masses were 8% off for the electrons of 12 semiconductors and 13% off for the holes of nine, which were mostly too light."}, "notes": ["A carrier's mass is the harmonic mean over directions.", "The distance to the next band is the least at one k-point, among the states within 0.1 eV of the edge.", "Spin–orbit coupling on its heavy atoms can change the masses markedly.", "Values are capped at 50 mₑ. A heavier mass is only rough, and the interpolation's noise can make it far too light.", "Coordinates of k are in the reciprocal axes of the conventional cell.", "The remaining notes are on the crystal's structure and ground state.", "The gap in r²SCAN+rVV10 is typically 20 to 30% too narrow, by our tests."], "structure": {"cell": {"a": 8.259, "b": 15.762, "c": 7.222}, "sites": [["K", "4a", 0, 0, 0.25], ["K", "8j", 0.2102, 0.3168, 0], ["Sc", "4b", 0.5, 0, 0.25], ["Sb", "8j", 0.1934, 0.5998, 0]], "relaxed_in": "r²SCAN+rVV10", "starting_structure": "a calculated one from the Alexandria database"}, "values": {"electron_mass_mₑ": 2.1, "electron_masses_by_direction_mₑ": {"along c": 1.3, "along b": 2.3, "along a": 5.6}, "electron_density_of_states_mass_mₑ": 3.6, "effective_density_of_conduction_states_at_300_K_per_cm3": 1.7e+20, "conduction_bottom_at": "zone-boundary point k = (0, 1, 0)", "distance_to_the_next_conduction_band_eV": 0.0, "hole_mass_mₑ": 1.2, "hole_masses_by_direction_mₑ": {"along c": 0.45, "along a": 3.2, "along b": "over 50"}, "hole_density_of_states_mass_mₑ": 2.9, "effective_density_of_valence_states_at_300_K_per_cm3": 1.3e+20, "valence_top_at": "zone-boundary point k = (0, 1, 0)", "distance_to_the_next_valence_band_eV": 0.51}, "ground_state": {"method": "r²SCAN+rVV10", "program": "dft", "energy_above_hull_meV_per_atom": 0, "magnetic_order": "none"}, "notes_on_the_results": {"notes": ["Holes, whose edge lies at the zone-boundary point k = (0, 1, 0): 0.45 mₑ along c, 3.21 along a and 160 along b, with a harmonic mean of 1.18. Their density-of-states mass, with all bands and valleys, is 2.94 mₑ. At the edge's own wavevector, the next band lies 0.63 eV lower. Among the states within 0.1 eV of the edge, that vertical distance falls to about 0.51 eV."]}, "run_times": {"this_property": ["r²SCAN+rVV10 single point with band energies, 6 runs (12 atoms, 24 k-points): from 7 s (bands at 26 k-points) to 22 s (bands at 173 k-points) on 16 vCPUs, summing to 97 s.", "r²SCAN+rVV10 single point with band energies (12 atoms, 24 k-points, bands at 1 k-point): 12 s on 4 vCPUs (Intel Xeon).", "BoltzTraP2, band interpolation and Boltzmann transport (12 atoms, 6 bands, 578 irreducible k-points): 13 s on 4 vCPUs (AMD EPYC).", "Together these used 28 vCPU-minutes."]}}